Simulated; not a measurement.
{"formula": "BaCdPH", "space_group": "R-3m", "property": "effective masses", "method": {"name": "r²SCAN without spin–orbit coupling or phonons, as the bare bands' conductivity masses, averaged over each edge's carriers at 300 K", "program": "The DFT code and BoltzTraP2 26.3.1", "known_error": "In our tests against HSE06 with spin–orbit coupling, r²SCAN's mean masses were 8% off for the electrons of 12 semiconductors and 13% off for the holes of nine, which were mostly too light."}, "notes": ["A carrier's mass is the harmonic mean over directions.", "The distance to the next band is the least at one k-point, among the states within 0.1 eV of the edge.", "Spin–orbit coupling splits a degenerate valence top, and can make the holes' density-of-states mass lighter.", "Coordinates of k are in the reciprocal axes of the conventional cell."], "structure": {"cell": {"a": 4.455, "c": 32.524}, "sites": [["Ba", "3a", 0, 0, 0], ["Ba", "3b", 0, 0, 0.5], ["Cd", "6c", 0, 0, 0.2504], ["P", "6c", 0, 0, 0.1034], ["H", "6c", 0, 0, 0.3096]], "relaxed_in": "r²SCAN", "starting_structure": "a calculated one from the Alexandria database"}, "values": {"electron_mass_mₑ": 0.39, "electron_masses_by_direction_mₑ": {"in the ab plane": 0.39, "along c": 0.41}, "electron_density_of_states_mass_mₑ": 0.84, "effective_density_of_conduction_states_at_300_K_per_cm3": 1.9e+19, "conduction_bottom_at": "zone-boundary point k = (0, 0.5, 1)", "distance_to_the_next_conduction_band_eV": 1.12, "hole_mass_mₑ": 0.5, "hole_masses_by_direction_mₑ": {"in the ab plane": 0.35, "along c": 3.8}, "hole_density_of_states_mass_mₑ": 1.1, "effective_density_of_valence_states_at_300_K_per_cm3": 2.8e+19, "valence_top_at": "Γ", "distance_to_the_next_valence_band_eV": 0.0}, "ground_state": {"method": "r²SCAN", "program": "dft", "energy_above_hull_meV_per_atom": 0, "magnetic_order": "none"}, "notes_on_the_results": {"notes": ["Two bands meet at the valence top, to within 5 meV.", "The remaining notes are on the crystal's structure and ground state.", "At its size, the gap in r²SCAN is typically 20 to 40% too narrow, by our tests, and can be under half the real one."]}, "run_times": {"this_property": ["r²SCAN single point with band energies (8 atoms, 50 k-points, bands at 48 k-points): 12 s on 4 vCPUs (Intel Xeon).", "r²SCAN single point with band energies, 5 runs (8 atoms, 50 k-points): from 7 s (bands at 163 k-points) to 11 s (bands at 320 k-points) on 16 vCPUs (Intel Xeon), summing to 45 s.", "BoltzTraP2, band interpolation and Boltzmann transport (8 atoms, 5 bands, 632 irreducible k-points): 28 s on 4 vCPUs (AMD EPYC).", "Together these used 15 vCPU-minutes."]}}